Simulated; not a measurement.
{"formula": "AgFeSe2", "space_group": "I-42d", "property": "relaxed structure and ground state", "method": {"name": "OFR2", "program": "VASP 6.6.1", "in_general": "The crystal is relaxed with density functional theory in VASP, a plane-wave PAW code, using OFR2, a meta-GGA functional that takes the density's Laplacian in place of the orbitals' kinetic energy, with spin. DFT starts from a learned potential's guess (PET-MAD or PET-OMat) where that lies near the starting structure, and from the starting structure too where the guess goes far. A few collinear magnetic orders are tried wherever a moment survives, and the relaxation keeps the starting symmetry unless such an order lowers it. All this is at 0 K, for perfectly ordered crystals, without zero-point energy, spin–orbit coupling, a Hubbard U or long-range dispersion forces. VASP gives the energies, forces and stresses, and our own optimiser moves the atoms and the cell, with the stress corrected for the finite cutoff. In our tests 14 of 17 magnets with up to four atoms gave a result, for 4 to 38 core-hours each, and most larger ones hadn't after three hours on 16 CPUs. Its stress missed its energy's slope by enough to move the volumes of elemental H, Mn and Fe by 4 to 5%, and its forces on Zr were noisy by up to 0.08 eV/Å. Two elements that it doesn't take here converged in it to energies that seem too low by over 0.1 eV per atom, and a compound could do the same.", "caveats": ["In our tests this functional took one or more elements, which it isn't run on, to energies that seem too low by over 0.1 eV per atom. A compound could do the same."]}, "structure": {"cell": {"a": 5.829, "c": 10.859}, "sites": [["Ag", "4a", 0, 0, 0], ["Fe", "4b", 0, 0, 0.5], ["Se", "8d", 0.289, 0.25, 0.125]], "relaxed_in": "OFR2", "starting_structure": "a calculated one from the Alexandria database", "before_relaxation": {"space_group": "I-42d", "cell": {"a": 5.92, "c": 11.084}, "sites": [["Ag", "4a", 0, 0, 0], ["Fe", "4b", 0, 0, 0.5], ["Se", "8d", 0.2869, 0.25, 0.125]]}}, "values": {"volume_Å3_per_atom": 23.06, "density_g_per_cm3": 5.79, "formation_energy_eV_per_atom": -0.189, "band_gap_eV": 0.3, "least_direct_gap_eV": 0.63, "magnetic_order": "antiferromagnetic", "net_spin_moment_μB_per_formula_unit": 0.0, "largest_atomic_spin_moment_μB": 3.17}, "notes_on_the_results": {"notes": ["Relaxed AgFeSe₂: space group I-42d, 8 atoms in the primitive cell, 23.06 Å³ per atom, 5.79 g/cm³", "Neighbours: Ag has 4 Se at 2.61 Å [AgSe₄ tetrahedron, angles 106 to 117°]. Fe has 4 Se at 2.34 Å [FeSe₄ tetrahedron]. Se has 2 Fe at 2.34 Å (117° apart) and 2 Ag at 2.61 Å. The shortest Ag–Ag distance is 3.98 Å, Ag–Fe 3.98 Å and Fe–Fe 3.98 Å.", "Formation energy: −0.189 eV per atom, from fcc Ag (space group Fm-3m), ferromagnetic bcc Fe (space group Im-3m) and trigonal Se (space group P3_121).", "Magnetism: antiferromagnetic, with no net moment. Spins are opposed in all of the Fe–Fe pairs at 3.98 Å. The spins form alternating (001) layers, 2.7 Å apart. The moments within atomic spheres, whose radii are about 0.4 of each atom's shortest bond and so grow with it, are Fe ±3.17 μB.", "This is the lowest state found from 17 collinear starts. On one structure close to the final one, rougher runs with fewer k-points give the states these energies in meV per Fe, by the share of Fe–Fe pairs that are opposed: this order (all at 3.98 Å and none at 5.83 Å), −443; 3/4 at 3.98 Å and half at 5.83 Å, −356; half at 3.98 Å and all at 5.83 Å, −236; half at 3.98 Å and none at 5.83 Å, −235; parallel, 0. With each relaxed and with the full k-points, this state lies 436 meV per Fe below parallel spins. The list leaves out further states, from −113 up. In the list, the states at −235 and 0 are metals.", "Band gap (OFR2): 0.30 eV, indirect, from the zone-boundary point k = (0.5, 0.5, 0) to the zone-boundary point k = (0, 0, 1). The least direct gap is 0.63 eV, at the zone-boundary point k = (0.5, 0.5, 0). Here k is in the reciprocal axes of the conventional cell."]}, "run_times": {"this_calculation": ["The learned potential PET-OMat, first guess at the structure, which DFT may not use (8 atoms): 9 s on 4 vCPUs (AMD EPYC).", "VASP, OFR2 single point, 11 runs (8 atoms, light settings): from 2.9 min (147 k-points) to 8.9 min (75 k-points, spin-polarised) on 4 vCPUs (Intel Xeon), summing to 59 min.", "VASP, OFR2 single point, 11 runs (spin-polarised): from 2.4 min (8 atoms, 147 k-points, light settings) to 10 min (8 atoms, 245 k-points) on 16 vCPUs, summing to 74 min.", "The learned potential PET-OMat, finite-difference Hessian to precondition DFT's relaxation, 4 runs: from 9 s (8 atoms) to 15 s (16 atoms) on 4 vCPUs (AMD EPYC), summing to 46 s.", "VASP, OFR2 relaxation, 3 runs (8 atoms, spin-polarised): from 6.8 min (75 k-points, 4 steps) to 3.2 h (4×4×4 k-mesh, 10 steps) on 16 vCPUs, summing to 3.9 h.", "VASP, OFR2 relaxation (16 atoms, 32 k-points, spin-polarised, 5 steps): 3.4 h on 32 vCPUs (AMD EPYC).", "VASP, OFR2 relaxation, with its SCF unconverged (16 atoms, 32 k-points, spin-polarised): 1.9 h on 32 vCPUs (AMD EPYC).", "VASP, OFR2 relaxation, with its SCF unconverged (8 atoms, 4×4×4 k-mesh, spin-polarised): 2.9 h on 16 vCPUs (AMD EPYC).", "VASP, check of an input that wasn't run, unfinished: 1 s on 32 vCPUs (AMD EPYC).", "VASP, check of an input that wasn't run, unfinished: 2 s on 16 vCPUs (Intel Xeon).", "VASP, OFR2 single point with band energies (8 atoms, 5×5×5 k-mesh, bands at 216 k-points, spin-polarised): 12 min on 16 vCPUs (AMD EPYC).", "Together these used 308 vCPU-hours."]}}